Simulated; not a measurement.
{"formula": "Ba2CaUO6", "space_group": "C2/m", "property": "point defect", "of": {"defect": "F on O's site", "site": ["O", "4i", 0.2652, 0, 0.1902]}, "method": {"name": "r²SCAN supercell at one k-point, searched from several starting structures in PBEsol, corrected for its size, and set against HSE06's band edges", "program": "VASP 6.6.1, with our DFT code for the band edges and the permittivity, and pydefect 0.10.1 for the correction"}, "notes": ["The remaining notes are on the crystal's structure and ground state.", "Where empty 5f levels set the gap, that in r²SCAN can be far narrower than a hybrid functional's, and we haven't tested it against measurement.", "With spin–orbit coupling a gap in r²SCAN is usually too narrow, so it needn't be nearer the real one than the gap without."], "caution": "Some of these results are doubtful; see the notes after them.", "structure": {"cell": {"a": 10.617, "b": 6.117, "c": 6.193, "beta": 125.52}, "sites": [["Ba", "4i", 0.2502, 0, 0.7431], ["Ca", "2a", 0, 0, 0], ["U", "2d", 0, 0.5, 0.5], ["O", "4i", 0.2652, 0, 0.1902], ["O", "8j", 0.0413, 0.2621, 0.3063]], "relaxed_in": "r²SCAN", "starting_structure": "a calculated one from the Alexandria database"}, "values": {"host_band_gap_eV": 4.11, "stable_charges": [1, 0], "transition_levels": [{"charges": "+1/0", "above_valence_band_eV": 2.72, "below_conduction_band_eV": 1.39}], "formation_energy_with_fermi_level_at_valence_band_top_eV": {"+1": -2.48, "0": 0.25}, "formation_energy_with_fermi_level_in_mid_gap_eV": -0.42, "growth_for_these_energies": {"favours_the_defect": "most", "chemical_potentials_from_elements_at_0_K_eV": {"F": -4.89, "O": -3.48}, "in_equilibrium_with": ["solid CaO from the Materials Project", "solid BaF₂ from the Materials Project", "solid Ba₃CaU₂O₉ from Alexandria"]}, "unpaired_electrons": {"+1": 0, "0": 1}, "capture_of_a_carrier": {"charge_before": 0, "captures": "hole", "zero_phonon_line_eV": 2.72, "relaxation_energy_eV": 0.84, "mean_phonon_energy_meV": 78, "huang_rhys_factor": 10.7, "classical_barrier_to_nonradiative_capture_eV": 1.06, "emission_peak_if_radiative_eV": 1.89, "emission_width_at_300_K_eV": 0.63}}, "ground_state": {"method": "r²SCAN", "program": "our DFT code", "energy_above_hull_meV_per_atom": 0, "magnetic_order": "none"}, "notes_on_the_results": {"notes": ["Charges from +1 to −1 were calculated, in a supercell of 60 atoms whose images lie 10.6 Å apart. There, at one mean-value k-point, away from Γ, VASP relaxed 13 defect structures with PBEsol, and then, with r²SCAN, the best at each charge that the defect held. A relaxation stops, often at its first step in the second functional, once it is predicted to gain under 4 meV more in the first or 8 meV in the second, and that gain is counted. One that runs out of steps may have up to 50 meV left. The size correction (after Kumagai and Oba) uses a static permittivity of 14.0 to 19.5 by axis. Of two sites it is on the one that is lowest at a charge of +1, by 0.04 eV in PBEsol. Its other charges were started only there, and on another site its levels may differ.", "Aligned by the mean electrostatic potential, HSE06's valence-band top lies 0.77 eV below r²SCAN's, and its conduction-band bottom 0.90 eV above r²SCAN's, whose gap is 2.44 eV with the supercell's settings. These values leave out spin–orbit coupling, which narrows the ground state's gap by 0.29 eV. Unless it is said below, a deep level stays put while those edges move, so its depth changes by that edge's shift.", "At a charge of +1, it has 1 Ca at 2.29 Å, 1 U at 2.31 Å and 1 Ba at 2.72 Å, where O had 1 U at 2.08 Å, 1 Ca at 2.34 Å and 1 Ba at 2.68 Å. At a charge of 0, with one unpaired electron and 86% of the atoms' spin on one U, it has 1 Ca at 2.27 Å, 1 U at 2.35 Å and 1 Ba at 2.67 Å, where O had 1 U at 2.08 Å, 1 Ca at 2.34 Å and 1 Ba at 2.68 Å.", "At a charge of 0 the defect can capture a hole from the valence-band top, which frees 2.72 eV. The atoms then move, by 1.9 amu^½ Å in mass-weighted distance, and give 0.84 eV to phonons, so the emission peaks at 1.89 eV. Of that relaxation, 0.35 eV is the correction for the cell's size, mostly for the ions' polarisation beyond it. The motion and its forces are only those within the cell. By the forces that set off that motion, the phonons' mean energy is 78 meV, and so the Huang–Rhys factor is 11. That makes the band 0.60 eV wide at half its height in the cold, and 0.63 eV at 300 K. The two states' parabolas cross 1.1 eV up, which is the classical barrier to capture without light. Any error in HSE06's gap passes into these energies. Stiff modes rule the phonons' mean energy, so the Huang–Rhys factor is a lower bound. The hole is taken from its band's edge, though by this method it first traps itself in this crystal, by 0.39 eV, which would lower the zero-phonon line by as much. In our tests in GaN, this method's emission peaks were 0.15 to 0.9 eV too low.", "Much of the conduction-band bottom lies on U, whose 5f levels r²SCAN misplaces, so the defect's levels are less sure than usual.", "These further numbers aren't settled. A state at a charge of −1 isn't counted, since a carrier is too loosely held for this method to be trusted on its energy. If it is counted, then by r²SCAN's own states, at +1, 0 and −1, (0/−1) lies 0.02 eV below the conduction-band bottom. A carrier in a wide orbital is counted from its band edge there, and moves with it from r²SCAN to HSE06. The energy of so spread an electron depends on the cell. At its one k-point, the perfect crystal's lowest empty level lies 0.04 eV above the conduction-band bottom.", "F₂ and O₂ are taken as no richer than at 1000 K and 1 bar, and all else is at 0 K. With the Fermi level less than 2.48 eV above the valence-band top its energy is below zero, so it would form until it had pushed the Fermi level back.", "Only the nearest neighbours are listed, so longer bonds may be left out. HSE06 often makes so wide a gap too narrow, by a few tenths of an eV or, in the widest, by over 2 eV, so levels may lie further from one edge or both than is given, and one just inside the true gap may be missed. The edges' error also passes into the formation energies of charged states, and of those with a shallow or localised carrier.", "Another form of this crystal is 1 meV per atom lower, so this one may be unstable to a distortion that this supercell can't hold."], "on_the_method": {"known_error": "Twenty donors' levels were 0.15 eV from measured ones on average, but the seven deeper than 0.1 eV were 0.4 off and the worst 1.4; formation energies were 0.5 eV off for Schottky and Frenkel pairs, nearly all in halides, and a like calculation of neutral oxygen vacancies was 0.8 eV off."}}, "run_times": {"this_property": ["Our DFT code, r²SCAN single point (10 atoms, 60 k-points): 7 s on 4 vCPUs (Intel Xeon).", "Our DFT code, HSE06 single point with band energies (10 atoms, 60 k-points, bands at 7 k-points): 62 s on 16 vCPUs (Intel Xeon).", "Our DFT code, r²SCAN single point with band energies (10 atoms, 5×5×5 k-mesh, bands at 4 k-points): 13 s on 4 vCPUs (Intel Xeon).", "Our DFT code, r²SCAN DFPT Γ-point phonons, permittivity and Born charges with their ground state (10 atoms, 108 k-points, 288-point k-mesh for the field's response in a reduced basis, 768-point k-mesh for the sum of the electric susceptibility): 11 min on 16 vCPUs (Intel Xeon).", "pydefect, finite-size charge corrections, 15 runs: 2 to 4 s each on 4 vCPUs, summing to 41 s.", "Its runs, timed or not, include those on the perfect crystal, and any on an element, but not those behind its hull of competing phases."]}}